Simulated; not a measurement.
{"formula": "CaFeRuGe2", "space_group": "I-4m2", "property": "orbital make-up of the electronic states", "method": {"name": "r²SCAN, with Löwdin's projections of the states", "program": "our DFT code", "known_error": "In our tests on 61 crystals, our DFT code and VASP agreed within 0.05 eV on a centre and 1 point on a share nine times in ten, but another choice of orbitals often changes a share by 10 to 60% of itself, and typically moves a centre by 0.1 eV, or by 0.3 for an early metal's d and 0.7 for a metal's p."}, "notes": ["Our DFT code projects the states on free atoms' orbitals, made orthogonal by Löwdin's method, and our own script averages over energy, so counts and shares are approximate.", "A shell's centre is the mean energy of the middle 80% of its filled states, over all its element's atoms, and its marks are the means around their 10% and 90% points. Its count includes its share of the bonds, so a formally empty shell has one too.", "Energies are from the Fermi level, and states are counted down to −12 eV, or −17 for Ge 4s and Ge 4p. A shell may have gaps between its marks, so its centre is a mean and needn't be a level. Weight in a distant band can pull a mark far out, and the centre too.", "Densities of states are of both spins, and are converged to about 5%, except beside narrow peaks and in dips. Those at the Fermi level are averaged over about 0.1 eV, so beside a steep edge they take in its tail.", "The rest of the states lies in shells that aren't named, such as most elements' outer s, or in no orbital, as between the atoms. Most metals' empty p shells aren't projected on, so their neighbours' counts and shares take in part of that weight.", "The empty d shell of Ca is projected on for the shares, and not for the counts.", "The d shell of Ca is wide enough to take in part of the neighbours' states, so its weight at the Fermi level can be too high.", "The remaining notes are on the crystal's structure and ground state.", "r²SCAN puts the magnetic metals Cr, Fe and Co too low in energy beside many of their compounds, so one that has been made can seem unstable, most of all where that element is among its competing phases.", "r²SCAN can give a metal moments that are too large, or that the real one lacks, and can choose the wrong order."], "values": {"filled_shells": {"Fe 3d": {"electrons_per_atom": 6.7, "centre_eV": -2.98, "lower_mark_eV": -4.6, "upper_mark_eV": -1.0}, "Ru 4d": {"electrons_per_atom": 7.6, "centre_eV": -2.57, "lower_mark_eV": -4.9, "upper_mark_eV": -0.8}, "Ge 4s": {"electrons_per_atom": 1.5, "centre_eV": -9.29, "lower_mark_eV": -10.7, "upper_mark_eV": -4.6}, "Ge 4p": {"electrons_per_atom": 3.2, "centre_eV": -3.41, "lower_mark_eV": -5.9, "upper_mark_eV": -1.2}}, "states_at_the_fermi_level_per_eV_per_atom": 0.38, "mean_states_per_eV_per_atom_in_ranges_from_the_fermi_level": {"−1.5 to 0 eV": 0.59, "−0.3 to 0 eV": 0.31, "0 to 0.3 eV": 0.43, "0 to 1.5 eV": 0.7}, "shares_at_the_fermi_level_percent": {"Ru 4d": 33, "Fe 3d": 31, "Ge 4p": 17, "Ca 3d": 10, "Ge 4s": 3, "the rest": 6}, "states_at_the_fermi_level_per_eV_per_atom_of_its_element": {"Ca 3d": 0.19, "Fe 3d": 0.58, "Ru 4d": 0.62, "Ge 4s": 0.025, "Ge 4p": 0.16}}, "structure": {"cell": {"a": 3.988, "c": 10.941}, "sites": [["Ca", "2a", 0, 0, 0], ["Fe", "2c", 0, 0.5, 0.25], ["Ru", "2d", 0, 0.5, 0.75], ["Ge", "4e", 0, 0, 0.3799]], "relaxed_in": "r²SCAN", "starting_structure": "a calculated one from the Alexandria database"}, "ground_state": {"method": "r²SCAN", "program": "our DFT code", "energy_above_hull_meV_per_atom": 19, "magnetic_order": "ferromagnetic"}, "notes_on_the_results": {"notes": ["Within 1.5 eV of the Fermi level the density of states, per eV and atom and averaged over about 0.1 eV, is highest (1.04) at the lower end of that range. Within 1.5 eV of the Fermi level it is lowest (0.28) at −0.20 eV."]}, "run_times": {"this_property": ["Our DFT code, r²SCAN single point with density of states, 2 runs (5 atoms, 10×10×10 k-mesh, 18×18×18 k-mesh for the density of states, spin-polarised): 46 to 47 s each on 16 vCPUs (AMD EPYC).", "Of these, the runs added for the analysis of the shells (methods run: r²SCAN) used 12 vCPU-minutes.", "Of these, the runs added for the analysis of the Fermi level (methods run: r²SCAN) used 13 vCPU-minutes.", "A calculation may also rest on runs that weren't added for it."]}}